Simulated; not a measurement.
{"formula": "Hf6Co5Ir", "space_group": "Immm", "property": "relaxed structure and formation energy", "method": {"name": "r²SCAN", "program": "our DFT code", "known_error": "On magnetic metals in our tests, it missed measured formation enthalpies by 0.08 eV per atom and volumes by 2% on average. Its competing phases and elements may have used any of our builds. Put on one zero, their energies agreed within 0.13 meV per atom in nine of ten, but about one magnetic run in fifty ended in another state."}, "notes": ["A learned potential took the relaxation's first steps, and DFT finished it. No distortion of lower symmetry was looked for, except any that an order of spins or orbitals brings, so the crystal may be unstable against one.", "The values with spin–orbit coupling rest on a further run, with no atom moved and the spins started along c. All the others leave it out. In our tests on six compounds, our DFT code and VASP differed by 0.01 eV per atom on average in the coupling's effect on the formation energy.", "The hull is built from a list of measured and predicted phases of these elements, in the same method. Most of those were relaxed by a learned potential and then loosely by DFT, which in a few left the potential's cell as it was.", "In our tests the cohesive energies of 22 transition metals missed by 0.4 eV per atom on average, and a compound carries its elements' errors in proportion.", "The states at the Fermi level are averaged over about 0.1 eV.", "A label such as Hf1 counts that element's sites, in the structure's order.", "The formation energy is relative to hcp Hf, ferromagnetic fcc Co (lower in r²SCAN than its usual form) and fcc Ir.", "Our list of phases has no other structure of this formula, so none was compared.", "r²SCAN puts the magnetic metals Cr, Fe and Co too low in energy beside many of their compounds, so one that has been made can seem unstable, most of all where that element is among its competing phases. In our tests, the formation energies of CoSb, Co₂P, Zr₂Co, HfCo₂, FeGe, FeSi and Cr₃Si lay about 0.1 to 0.2 eV per atom above measured ones, but those of Pt's alloys with Cr or Fe (CrPt₃, FePt, FePt₃ and Fe₃Pt) lay about as far below.", "r²SCAN can give a metal moments that are too large, or that the real one lacks, and can choose the wrong order."], "values": {"formation_energy_eV_per_atom": -0.532, "energy_above_hull_meV_per_atom": 0, "cohesive_energy_eV_per_atom": 6.28, "band_gap_eV": 0.0, "states_at_fermi_level_per_eV_per_atom": 0.42, "unenhanced_sommerfeld_coefficient_mJ_per_K2_per_mol_of_atoms": 0.98, "density_g_per_cm3": 13.28, "volume_Å3_per_atom": 16.23, "magnetic_order": "ferromagnetic", "kind_of_order_is_decided_in_this_method": true, "net_moment_μB_per_formula_unit": 5.7, "formation_energy_with_spin_orbit_eV_per_atom": -0.542, "band_gap_with_spin_orbit_eV": 0.0, "states_at_fermi_level_with_spin_orbit_per_eV_per_atom": 0.39, "dimensions_of_bonding": 3, "is_polar": false, "nearest_neighbours_Å": {"Hf–Co": 2.73, "Hf–Ir": 2.78}, "neighbours": {"Hf1": "6 Co (2 at 2.73, 2 at 2.74 and 2 at 2.77 Å), 2 Ir at 2.78 Å and 6 Hf (1 at 3.13, 4 at 3.21 and 1 at 3.26 Å)", "Hf2": "7 Co at 2.74 to 2.78 Å, 1 Ir at 2.79 Å and 6 Hf at 3.15 to 3.22 Å", "Co1": "8 Hf (4 at 2.74 and 4 at 2.78 Å), 4 Co at 3.18 Å and 2 Ir at 3.19 Å", "Co2": "8 Hf (2 at 2.73, 4 at 2.75 and 2 at 2.76 Å) and 6 Co (2 at 3.18, 2 at 3.19 and 2 at 3.21 Å)", "Co3": "8 Hf (2 at 2.74 and 6 at 2.77 Å), 2 Ir at 3.18 Å and 4 Co (2 at 3.19 and 2 at 3.21 Å)", "Ir": "8 Hf (4 at 2.78 and 4 at 2.79 Å) and 6 Co (4 at 3.18 and 2 at 3.19 Å)"}, "lowest_mixture_of_other_formulas": [{"formula": "HfCo", "space_group": "Pm-3m", "share_of_atoms": 0.667, "formation_energy_eV_per_atom": -0.412, "structure_is_from": "the Materials Project"}, {"formula": "Hf2CoIr", "space_group": "Fm-3m", "share_of_atoms": 0.333, "formation_energy_eV_per_atom": -0.741, "structure_is_from": "the Materials Project"}], "energy_above_that_mixture_meV_per_atom": -10}, "structure": {"cell": {"a": 4.509, "b": 6.386, "c": 13.532}, "sites": [["Hf", "4g", 0, 0.245, 0], ["Hf", "8l", 0, 0.2525, 0.3313], ["Co", "2b", 0, 0.5, 0.5], ["Co", "4i", 0, 0, 0.1656], ["Co", "4j", 0.5, 0, 0.334], ["Ir", "2c", 0.5, 0.5, 0]], "relaxed_in": "r²SCAN", "before_relaxation": {"source": "a calculated one from the Alexandria database", "space_group": "Immm", "cell": {"a": 4.47, "b": 6.442, "c": 13.425}, "sites": [["Hf", "4g", 0, 0.2439, 0], ["Hf", "8l", 0, 0.253, 0.3311], ["Co", "2b", 0, 0.5, 0.5], ["Co", "4i", 0, 0, 0.1662], ["Co", "4j", 0.5, 0, 0.334], ["Ir", "2c", 0.5, 0.5, 0]]}}, "run_times": {"relaxation_and_ground_state": ["The learned potential PET-OMat, first guess at the structure, which DFT may not use (12 atoms): 9 s on 4 vCPUs (Intel Xeon).", "Our DFT code, r²SCAN single point, 2 runs (12 atoms): 40 s (48 k-points, spin-polarised) and 46 s (240 k-points, light settings) on 4 vCPUs (Intel Xeon).", "Our DFT code, r²SCAN single point, 29 runs (spin-polarised): from 7 s (12 atoms, 240 k-points, light settings) to 9.3 min (48 atoms, 128 k-points) on 16 vCPUs, summing to 28 min.", "Our DFT code, r²SCAN relaxation, 6 runs (spin-polarised): from 16 s (12 atoms, 192 k-points, 5 steps) to 9.3 min (48 atoms, 128 k-points, 4 steps) on 16 vCPUs, summing to 21 min.", "Our DFT code, r²SCAN single point with band energies (12 atoms, 512 k-points, bands at 220 k-points, spin-polarised): 1.8 min on 16 vCPUs (Intel Xeon).", "Our DFT code, r²SCAN single point with density of states (12 atoms, 135 k-points, 1,080-point k-mesh for the density of states, spin-polarised): 17 s on 16 vCPUs (AMD EPYC).", "Our DFT code, r²SCAN+SOC single point with density of states (12 atoms, 135 k-points, 1,080-point k-mesh for the density of states): 82 s on 16 vCPUs (AMD EPYC).", "Together these used 14 vCPU-hours."]}}